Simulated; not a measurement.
{"formula": "Pb3Bi2F12", "space_group": "P1", "property": "electric field gradients and quadrupole couplings", "method": {"name": "r²SCAN", "program": "dft", "known_error": "In our tests on 74 crystals, 83 quadrupole couplings of various elements lay typically 10% from the measured ones, and within 25% four times in five, though small ones can be far off."}, "notes": ["The gradients are for atoms at rest. Vzz is the tensor's principal value of largest size. A coupling is the size of eQVzz/h, for the isotope's tabulated quadrupole moment Q (Stone, IAEA, INDC(NDS)-0833, 2021, and for Bi arXiv:2503.19488). A site's number counts its element's sites in the structure's order. The gradients are calculated with harder PAW data than usual, which can change the gradients at elements other than Bi by about a tenth.", "Spin–orbit coupling is left out, which can move the gradients at and beside Pb and Bi. In our tests it moved some heavy elements' by next to nothing, and Bi's in Bi₂Se₃ by over half.", "The remaining notes are on the crystal's structure and ground state.", "Without spin–orbit coupling, the gap in r²SCAN of a compound of Pb, Bi or Po can be far wider than the real one, as it is in PbTe and Bi₂Te₃.", "With spin–orbit coupling a gap in r²SCAN is usually too narrow, so it needn't be nearer the real one than the gap without."], "caution": "Some of these results are doubtful; see the notes after them.", "values": {"sites": {"Pb1": {"Vzz_1e21_V_per_m2": -5.31, "asymmetry": 0.17}, "Pb2": {"Vzz_1e21_V_per_m2": -3.43, "asymmetry": 0.39}, "Pb3": {"Vzz_1e21_V_per_m2": -4.29, "asymmetry": 0.13}, "Bi1": {"Vzz_1e21_V_per_m2": -31.4, "asymmetry": 0.25, "Vzz_axis": "at 21° to its shortest bond (to F)", "isotope": "209Bi", "quadrupole_coupling_size_MHz": 321, "highest_NQR_line_MHz": 53.2}, "Bi2": {"Vzz_1e21_V_per_m2": -45.0, "asymmetry": 0.22, "Vzz_axis": "towards a neighbouring F", "isotope": "209Bi", "quadrupole_coupling_size_MHz": 459, "highest_NQR_line_MHz": 76.2}, "F1": {"Vzz_1e21_V_per_m2": 8.06, "asymmetry": 0.33}, "F2": {"Vzz_1e21_V_per_m2": 0.55, "asymmetry": 0.15}, "F3": {"Vzz_1e21_V_per_m2": 8.67, "asymmetry": 0.24}, "F4": {"Vzz_1e21_V_per_m2": 1.38, "asymmetry": 0.59}, "F5": {"Vzz_1e21_V_per_m2": 9.41, "asymmetry": 0.1}, "F6": {"Vzz_1e21_V_per_m2": -1.13, "asymmetry": 0.66}, "F7": {"Vzz_1e21_V_per_m2": -0.74, "asymmetry": 0.86}, "F8": {"Vzz_1e21_V_per_m2": 8.31, "asymmetry": 0.25}, "F9": {"Vzz_1e21_V_per_m2": 3.99, "asymmetry": 0.19}, "F10": {"Vzz_1e21_V_per_m2": 8.6, "asymmetry": 0.54}, "F11": {"Vzz_1e21_V_per_m2": -0.37, "asymmetry": 0.69}, "F12": {"Vzz_1e21_V_per_m2": 6.63, "asymmetry": 0.1}}}, "structure": {"cell": {"a": 4.26, "b": 4.26, "c": 17.096, "alpha": 85.17, "beta": 84.06, "gamma": 59.58}, "sites": [["Pb", "1a", 0, 0, 0], ["Pb", "1a", 0.2195, 0.2595, 0.3972], ["Pb", "1a", 0.601, 0.6345, 0.1991], ["Bi", "1a", 0.4908, 0.3308, 0.7943], ["Bi", "1a", 0.9158, 0.8553, 0.5843], ["F", "1a", 0.0911, 0.2574, 0.5543], ["F", "1a", 0.2551, 0.2907, 0.2494], ["F", "1a", 0.3388, 0.4635, 0.6624], ["F", "1a", 0.3573, 0.3451, 0.9437], ["F", "1a", 0.4215, 0.613, 0.5165], ["F", "1a", 0.5378, 0.6151, 0.3443], ["F", "1a", 0.6587, 0.6602, 0.0455], ["F", "1a", 0.6941, 0.7222, 0.7876], ["F", "1a", 0.8281, 0.9359, 0.4468], ["F", "1a", 0.9553, 0.1061, 0.7083], ["F", "1a", 0.9521, 0.9736, 0.1521], ["F", "1a", 1.0023, 1.0461, 0.8566]], "relaxed_in": "r²SCAN", "starting_structure": "a calculated one from the Materials Project"}, "ground_state": {"method": "r²SCAN", "program": "dft", "energy_above_hull_meV_per_atom": 56, "magnetic_order": "none"}, "notes_on_the_results": {"notes": ["By Löwdin's projections, Bi1's p orbital along the axis of Vzz holds 0.47 electrons, and the two across it 0.40 each on average; Bi2's p orbital along the axis of Vzz holds 0.50 electrons, and the two across it 0.41 each on average. These counts move charge from anions to cations, so they compare only between sites with like neighbours, and to about 0.03 electron. In our tests an imbalance of under 0.2 electron followed the gradient poorly.", "Where the asymmetry is near 1, Vzz's sign and axis say little."]}, "run_times": {"this_property": ["r²SCAN single point with electric field gradients (17 atoms, 180 k-points, 800 eV cutoff): 69 s on 16 vCPUs (Intel Xeon).", "r²SCAN single point (17 atoms, 180 k-points): 54 s on 16 vCPUs (Intel Xeon).", "Together these used 33 vCPU-minutes."]}}